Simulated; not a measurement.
{"formula": "Ba4SrMn2O9", "space_group": "P321", "property": "dielectric response", "method": {"name": "r²SCAN+U (U = 1.7 eV on Mn) finite displacements for the vibrations and the Born charges, by forces and Berry phases, and HSE06 perturbation theory for the electronic permittivity, at 0 K, in its magnetic order", "program": "dft", "known_error": "In our tests of this method on magnetic insulators in which HSE06 gave a value, most of them with a U, the electronic permittivity was typically 5% from the measured one (12 crystals, whose mean errors reached 10%), and the static one typically 7% (15, many measured at room temperature, whose mean errors reached 21%)."}, "notes": ["Perturbation theory here doesn't take r²SCAN with spin, so the electronic permittivity is HSE06's, on the same structure.", "The indices and the reflectance, at normal incidence, hold well below the gap and above the vibrations, and the polarisability is by Clausius and Mossotti's relation. A single permittivity is a mean over directions, and the single index and the reflectance follow from the mean electronic permittivity. The principal indices are listed lowest first, and the birefringence is their spread.", "Tensors have x along a and y in the plane of a and b, and a Born tensor is that of the atom at its site's listed position, with a row for each direction of the field. An element's sites are numbered in the structure's order.", "The listed frequencies are harmonic, at Γ and transverse, with each degenerate set given once. Stability away from Γ wasn't calculated.", "The static permittivity is for a cell that keeps its shape, so it leaves out any part from a piezoelectric strain.", "The remaining notes are on the crystal's structure and ground state.", "In our tests on oxides, the gap in r²SCAN with a U missed measured ones by 0.5 eV on average, and was about as often too wide as too narrow.", "r²SCAN+U can choose the wrong magnetic order, or give one to a crystal that really has none."], "values": {"static_permittivity": 15.9, "electronic_permittivity": 4.27, "ionic_permittivity": 11.7, "refractive_index": 2.07, "principal_refractive_indices": [2.027, 2.027, 2.142], "birefringence": 0.115, "reflectance_below_the_gap": 0.121, "electronic_polarisability_Å3_per_formula_unit": 31.0, "static_permittivity_tensor": [[15.2, 0, 0], [0, 15.2, 0], [0, 0, 17.5]], "electronic_permittivity_tensor": [[4.11, 0, 0], [0, 4.11, 0], [0, 0, 4.59]], "born_charges_e": [{"site": "Ba1", "mean": 2.92, "tensor": [[2.74, 0, 0], [0, 3.35, 0.66], [0, 0.72, 2.68]]}, {"site": "Ba2", "mean": 2.75, "tensor": [[3.15, 0, 0], [0, 3.01, -0.54], [0, -0.59, 2.11]]}, {"site": "Ba3", "mean": 2.81, "tensor": [[3.22, -0.23, 0.21], [-0.18, 2.67, -0.21], [0.3, -0.19, 2.55]]}, {"site": "Sr1", "mean": 2.58, "tensor": [[1.74, 0, 0], [0, 1.74, 0], [0, 0, 4.25]]}, {"site": "Sr2", "mean": 2.52, "tensor": [[1.67, -0.02, 0], [0.02, 1.67, 0], [0, 0, 4.22]]}, {"site": "Mn1", "mean": 3.43, "tensor": [[2.92, -0.06, 0], [0.06, 2.92, 0], [0, 0, 4.44]]}, {"site": "Mn2", "mean": 3.43, "tensor": [[2.93, -0.02, 0], [0.02, 2.93, 0], [0, 0, 4.42]]}, {"site": "Mn3", "mean": 3.43, "tensor": [[2.83, -0.09, 0], [0.09, 2.83, 0], [0, 0, 4.62]]}, {"site": "O1", "mean": -2.2, "tensor": [[-2.7, 0, 0], [0, -1.37, 0.07], [0, 0.1, -2.52]]}, {"site": "O2", "mean": -2.35, "tensor": [[-2.05, 0.5, -0.36], [0.48, -2.43, 0.68], [-0.37, 0.75, -2.55]]}, {"site": "O3", "mean": -2.32, "tensor": [[-1.86, -0.47, 0.05], [-0.57, -2.42, -0.01], [0, -0.09, -2.67]]}, {"site": "O4", "mean": -2.32, "tensor": [[-2.57, 0.03, 0.74], [-0.06, -1.78, -0.01], [0.85, -0.05, -2.61]]}, {"site": "O5", "mean": -2.27, "tensor": [[-2.76, 0.13, -0.78], [0.09, -1.58, -0.01], [-0.78, 0, -2.45]]}], "infrared_active_frequencies_cm-1": [75, 76, 77, 79, 82, 82, 87, 89, 92, 96, 102, 102, 108, 108, 112, 113, 120, 123, 134, 138, 145, 146, 158, 164, 177, 180, 186, 188, 192, 199, 210, 245, 251, 282, 288, 292, 298, 315, 324, 328, 336, 338, 350, 352, 356, 361, 363, 365, 389, 400, 409, 412, 419, 425, 428, 430, 437, 439, 448, 453, 465, 468, 470, 481, 496, 509, 536, 550, 556, 574, 585, 611], "permittivity_that_each_adds": [0.01, 0.08, 0.03, 0.04, 0.01, 0.03, 0.11, 0.03, 0.03, 0.01, 0.04, 0.91, 0.18, 0.26, 0.02, 0.02, 0.01, 0.35, 0.05, 0.12, 0.0, 0.08, 0.0, 4.32, 0.52, 0.02, 0.04, 0.01, 0.01, 0.0, 0.0, 0.63, 0.98, 0.0, 0.0, 0.04, 0.0, 0.0, 0.0, 0.0, 0.0, 0.0, 0.02, 0.0, 0.0, 0.0, 0.0, 0.0, 0.31, 0.75, 0.0, 0.0, 0.03, 0.05, 0.18, 0.05, 0.05, 0.01, 0.15, 0.07, 0.21, 0.05, 0.02, 0.0, 0.04, 0.65, 0.0, 0.01, 0.0, 0.01, 0.0, 0.01], "other_optical_frequencies_cm-1": [79, 86, 98, 113, 115, 146, 190, 231, 239, 253, 319, 330, 338, 404, 458, 470, 489, 516, 554, 564, 605, 619], "highest_polar_longitudinal_frequency_cm-1": 622}, "structure": {"cell": {"a": 10.116, "c": 8.438}, "sites": [["Ba", "3e", 0.3612, 0, 0], ["Ba", "3f", 0.3257, 0, 0.5], ["Ba", "6g", 0.0305, 0.6919, 0.7386], ["Sr", "1a", 0, 0, 0], ["Sr", "2d", "1/3", "2/3", 0.2474], ["Mn", "2c", 0, 0, 0.3472], ["Mn", "2d", "1/3", "2/3", 0.591], ["Mn", "2d", "1/3", "2/3", 0.9], ["O", "3f", 0.8567, 0, 0.5], ["O", "6g", 0.007, 0.1628, 0.2221], ["O", "6g", 0.1801, 0.5261, 0.7467], ["O", "6g", 0.1835, 0.6807, 0.0254], ["O", "6g", 0.1833, 0.6769, 0.4681]], "relaxed_in": "r²SCAN+U (U = 1.7 eV on Mn)", "starting_structure": "a guess, made by putting other elements into another crystal's structure, and relaxing or resizing it with learned potentials"}, "ground_state": {"method": "r²SCAN+U", "program": "dft", "energy_above_hull_meV_per_atom": 0, "magnetic_order": "antiferromagnetic"}, "notes_on_the_results": {"notes": ["Of the 11.7 that the ions add to the mean permittivity, 4.32 comes from the vibration at 164 cm⁻¹ (kinetic energy 41% O, 31% Ba and 25% Mn) and 0.98 from that at 251 cm⁻¹ (61% Sr and 31% O). The lowest vibration that adds 0.1 or more is at 87 cm⁻¹ (94% Ba), and adds 0.11. The polar vibrations' mean frequency, weighted by what each adds and taken over inverse squares, is 164 cm⁻¹.", "The lowest optical vibration's kinetic energy is 96% Ba, and the highest one's 99% O.", "For comparison, the crystal was relaxed again and calculated wholly in PBEsol, with a U of 3.9 eV on Mn. Its volume there is 2.5% smaller. Its gap on the k-mesh is then 2.36 eV. That gives a mean electronic permittivity of 4.98 and a static one of 17.2, with the lowest vibration at 74 cm⁻¹. That relaxation, and any run in PBEsol with phonons or Berry phases, count in this record's times, but not in its values."]}, "run_times": {"this_property": ["r²SCAN+U finite-difference Γ-point phonons with their ground state (48 atoms, 36 k-points, spin-polarised): 2.1 h on 16 vCPUs (Intel Xeon).", "r²SCAN+U single point with Berry-phase polarisation, 49 runs (48 atoms, 36 k-points, spin-polarised): 45 s to 3.9 min each on 16 vCPUs (Intel Xeon), summing to 84 min.", "HSE06 single point (48 atoms, 9 k-points, spin-polarised): 2.2 min on 16 vCPUs (Intel Xeon).", "HSE06 DFPT permittivity and Born charges with their ground state (48 atoms, 9 k-points, further k-points of its own for the field's response, spin-polarised): 27 min on 32 vCPUs (Intel Xeon).", "PBEsol+U single point, 2 runs (48 atoms, spin-polarised): 22 s (18 k-points) and 67 s (80 k-points) on 16 vCPUs (Intel Xeon).", "PBEsol+U relaxation (48 atoms, 18 k-points, spin-polarised, 6 steps): 26 s on 16 vCPUs (Intel Xeon).", "PBEsol+U single point with band energies, 2 runs (48 atoms, 80 k-points, spin-polarised): 2.1 min (bands at 4 k-points) and 3.4 min (bands at 26 k-points) on 16 vCPUs (Intel Xeon).", "PBEsol+U DFPT Γ-point phonons, permittivity and Born charges with their ground state (48 atoms, 36 k-points, further k-points of its own for the field's response, spin-polarised): 57 min on 16 vCPUs (Intel Xeon).", "Together these used 87 vCPU-hours."]}}